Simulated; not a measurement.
{"formula": "Sr5(PO4)3Br", "space_group": "P6_3/m", "property": "spin–orbit splittings at the band edges", "method": {"name": "r²SCAN with spin–orbit coupling", "program": "dft", "known_error": "In our tests on 11 semiconductors with no atom heavier than tellurium, r²SCAN's split-off energies were typically 5% under the measured ones (in Carrier and Wei, arXiv:cond-mat/0403409), while its gaps are usually too narrow, and its spin splittings have had only one test against measurement (Sakano et al., arXiv:1205.3005)."}, "notes": ["The bands, and so the gap, were made self-consistent with spin–orbit coupling, with no atom moved.", "The crystal has an inversion, which with time reversal keeps every level twofold, so no band's spins are split.", "The remaining notes are on the crystal's structure and ground state.", "The gap in r²SCAN is typically 20 to 30% too narrow, by our tests."], "values": {"r²SCAN_gap_without_the_coupling_eV": 5.81, "r²SCAN_gap_with_the_coupling_eV": 5.79, "valence_top_at": "K", "conduction_bottom_at": "Γ", "valence_spin_splitting_meV": 0, "valence_spin_splitting_coefficient_α_eV_Å": 0, "conduction_spin_splitting_meV": 0, "conduction_spin_splitting_coefficient_α_eV_Å": 0}, "structure": {"cell": {"a": 9.993, "c": 7.205}, "sites": [["Sr", "4f", "1/3", "2/3", 0.0019], ["Sr", "6h", 0.0066, 0.2633, 0.25], ["P", "6h", 0.4098, 0.3724, 0.25], ["O", "6h", 0.1394, 0.6564, 0.25], ["O", "6h", 0.5354, 0.1244, 0.25], ["O", "12i", 0.0909, 0.3595, 0.5762], ["Br", "2b", 0, 0, 0]], "relaxed_in": "r²SCAN", "starting_structure": "a measured one from the Crystallography Open Database"}, "ground_state": {"method": "r²SCAN", "program": "dft", "energy_above_hull_meV_per_atom": 0, "magnetic_order": "none"}, "notes_on_the_results": {"notes": ["Without the coupling, neither edge is a threefold level that lies clear of the other bands, so no split-off energy is given."]}, "run_times": {"this_property": ["r²SCAN+SOC single point with band energies (42 atoms, 36 k-points, with a search for the band edges over many further k-points): 49 s on 16 vCPUs (AMD EPYC)."]}}